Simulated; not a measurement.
{"formula": "BaZn3Sb3", "space_group": "R-3", "property": "electric field gradients and quadrupole couplings", "method": {"name": "r²SCAN+rVV10", "program": "dft", "known_error": "In our tests on 74 crystals, 83 quadrupole couplings of various elements lay typically 10% from the measured ones, and within 25% four times in five, though small ones can be far off."}, "notes": ["The gradients are for atoms at rest. Vzz is the tensor's principal value of largest size. A coupling is the size of eQVzz/h, for the isotope's tabulated quadrupole moment Q (Stone, IAEA, INDC(NDS)-0833, 2021).", "Spin–orbit coupling is left out, which can move the gradients at and beside Sb. In our tests it moved some heavy elements' by next to nothing, and Bi's in Bi₂Se₃ by over half."], "caution": "Some of these results are doubtful; see the notes after them.", "structure": {"cell": {"a": 7.561, "c": 24.75}, "sites": [["Ba", "6c", 0, 0, 0.1668], ["Zn", "18f", -0.0003, 0.3459, 0.6303], ["Sb", "18f", 0.0001, 0.3193, 0.407]], "relaxed_in": "r²SCAN+rVV10", "starting_structure": "a calculated one from the Alexandria database"}, "values": {"sites": {"Ba": {"Vzz_1e21_V_per_m2": -3.98, "asymmetry": 0.0, "isotope": "137Ba", "quadrupole_coupling_size_MHz": 22.7, "highest_NQR_line_MHz": 11.4}, "Zn": {"Vzz_1e21_V_per_m2": 0.95, "asymmetry": 0.66, "isotope": "67Zn", "quadrupole_coupling_size_MHz": 2.79, "highest_NQR_line_MHz": 0.78}, "Sb": {"Vzz_1e21_V_per_m2": -12.3, "asymmetry": 0.7, "Vzz_axis": "at 59° to its shortest bond (to Zn)", "isotope": "121Sb", "quadrupole_coupling_size_MHz": 162, "highest_NQR_line_MHz": 45.0}}}, "ground_state": {"method": "r²SCAN+rVV10", "program": "dft", "energy_above_hull_meV_per_atom": 108, "magnetic_order": "none"}, "notes_on_the_results": {"notes": ["By Löwdin's projections, Sb's p orbital along the axis of Vzz holds 1.49 electrons, and the two across it 1.37 each on average. These counts move charge from anions to cations, so they compare only between sites with like neighbours, and to about 0.03 electron. In our tests an imbalance of under 0.2 electron followed the gradient poorly.", "At Ba and Zn, a coarser mesh of k-points may change the gradient by up to a quarter, or by 0.04 × 10²¹ V/m² where it is small."]}, "run_times": {"this_property": ["r²SCAN+rVV10 single point with electric field gradients, 2 runs (14 atoms): 25 s (245 k-points) and 32 s (648 k-points) on 16 vCPUs (Intel Xeon).", "r²SCAN+rVV10 single point (14 atoms, 245 k-points): 37 s on 16 vCPUs (Intel Xeon).", "Together these used 25 vCPU-minutes."]}}